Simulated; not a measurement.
{"material": "amorphous SiO₂/largely crystalline HfO₂ with an oxide layer of 50% Na and 50% Tc, at 10.9×10¹⁴ cations/cm²", "family": "thinner and thicker dipole layers between amorphous silica and largely crystalline hafnia", "design": {"dopant": "Na", "codopant": "Tc", "share": 50, "cations": 12}, "added_cations_1e14_per_cm2": {"Na": 5.44, "Tc": 5.44}, "method": "Learned potentials made this structure. NEP89 quenched the two films, and PET-MAD relaxed them, and then, with every mass set to 25 u, melted the middle of the stack at 5000 K, held it at 3200 K for 4.5 ps, cooled it to 1400 K in 9 ps and then to 100 K, and relaxed it. r²SCAN at 500 eV (PAW, Γ point, dipole correction) then relaxed it for up to 12 steps, towards 0.12 eV/Å. Atoms tagged 0 stayed where the potentials put them, and those tagged 2 moved as one body. The undoped stacks' and crystalline oxides' values were calculated beforehand in the DFT code, with the same PAW files. A threshold shift is the vacuum step of a blank, which is the same stack with a layer of HfO₂, less this stack's. In trials with Tc alone, at eight cations a cell, no chain of bonds joined the silica to the hafnia in 8 of 11 cells. The shift of such a cell is that of two separate faces with the oxide between them, and not of a bonded gate stack. The blank's layer has as many cations as this one. What HSE06 adds to the blank is taken from a blank with eight. No cell was tested for whether bonds still join the silica to the hafnia.", "check_against_measurements": "At this dose the method failed its check. With La, Al and Y, mean shifts from the blank were 0.37 V off, where predicting no shift gives 0.29, though the three came out in the measured order. From the stack with no layer, which wasn't the check's zero, they were 0.20 V off. The measured values were interpolated or scaled from other doses, and the other elements and quantities are unchecked at this one. No measured shift was compared for Na. No measured shift was compared for Tc.", "limits": "There is no silicon channel, gate metal or fixed charge, and the layer was put at the interface by hand. The potentials have no explicit long-range electrostatics. PET-MAD's energies favour large dipoles more than r²SCAN's do, so it probably exaggerates differences between layers. The slab's free faces can set its gap. The melt's height is fixed by an assumed volume for each oxide, which the added thickness mostly repeats.", "note": "This is one small glass. Its step scatters from glass to glass by 0.6 to 1.2 V, depending on the layer, so only the mean of many is a prediction. A state's shares are as the DFT code divides it among the atoms, and another division would give other shares.", "zero_of_the_shifts": "The blank only adds HfO₂ to HfO₂, which should shift nothing, yet its vacuum step lies 0.41 ± 0.05 V from that of the stack with no layer, for an unknown cause. So the zero of these shifts is unsure by about that much, and those from the blank were mostly more negative than the measured ones.", "r2SCAN": {"vacuum_step_hafnia_less_silica_eV": -0.923, "slab_gap_eV": 1.923, "highest_filled_state_shares": {"O": 0.94, "Si": 0.04, "Hf": 0.0, "Tc": 0.0, "Na": 0.03}, "lowest_empty_state_shares": {"O": 0.49, "Si": 0.0, "Hf": 0.02, "Tc": 0.48, "Na": 0.0}, "threshold_shift_V": -0.916, "largest_force_left_eV_per_angstrom": 0.373, "dopants": {"Na": {"effective_coordination_number": 4.66, "oxygen_bond_angstrom": 2.376, "share_of_its_oxygens_on_Si": 0.29, "share_of_its_oxygens_on_Hf": 0.29}, "Tc": {"effective_coordination_number": 3.96, "oxygen_bond_angstrom": 1.713, "share_of_its_oxygens_on_Si": 0.0, "share_of_its_oxygens_on_Hf": 0.33}}, "Si_O_Si_bridges": 47, "oxygens_on_one_Si": 2, "O_O_bonds": 0}, "structure_from_the_learned_potentials": {"cell_angstrom": [10.5, 10.5, 32.0], "elements": "O O O O O Si Si O O O O O O O Si O O Si O O O Si Si Si Si O O Si O O O Si O Si O O O O O O O Si O O O Si O Si O O Si Si O O Si O Si O O Si Si O O O Si O Si O O Si O Si O O O O Hf Hf O Hf Hf O O O O O O O O Hf O O Hf Hf O Hf O Hf Hf O O O Hf O Hf Hf O Hf O Hf O O O O Hf O Hf Hf O Hf O Hf O Hf O O O O O O O O O O O O O O O Hf Hf Hf O O O Tc O Na O O O O O O Tc O Na O O O Tc O Tc O O O O O O O O Na Tc Na Tc O Na O Na O", "tags": "000100001100000111100001011101001111100100100110101111101101001110011110211212212211111222212122211111211222112122121222111211122212112221212112111111111111111111111111111111111111", "positions_angstrom": [[8.595, 2.858, 5.151], [7.49, 2.323, 7.462], [4.572, 2.184, 7.746], [6.03, 9.114, 20.279], [8.938, 7.068, 8.403], [7.246, 3.088, 6.053], [4.482, 1.883, 6.157], [7.182, 4.684, 6.335], [8.038, 3.157, 11.732], [4.918, 0.121, 9.285], [0.291, 10.341, 7.816], [3.583, 8.041, 5.7], [9.866, 8.601, 6.11], [5.073, 6.066, 6.264], [10.054, 2.414, 5.754], [10.253, 4.685, 11.554], [2.166, 5.891, 11.936], [4.994, 1.725, 9.227], [3.914, 2.337, 10.26], [5.875, 2.416, 5.473], [7.478, 7.368, 6.301], [3.532, 6.531, 6.304], [8.811, 2.454, 8.384], [5.476, 7.872, 11.135], [6.568, 6.095, 6.838], [8.949, 3.73, 9.334], [2.417, 10.383, 10.245], [4.035, 2.392, 11.874], [2.935, 6.519, 7.824], [3.479, 4.997, 9.853], [10.207, 0.818, 5.416], [3.209, 9.513, 6.287], [3.711, 3.946, 12.292], [10.177, 8.88, 11.631], [0.886, 9.788, 12.261], [0.702, 1.786, 11.52], [8.977, 1.136, 9.293], [2.65, 5.409, 5.49], [6.499, 6.269, 8.459], [6.436, 2.154, 9.877], [4.184, 0.282, 5.912], [2.167, 3.931, 6.031], [1.021, 5.778, 9.555], [8.343, 9.506, 7.929], [10.048, 2.59, 7.364], [7.682, 6.726, 9.453], [5.57, 2.164, 12.351], [9.527, 10.202, 8.826], [8.066, 5.678, 10.618], [0.786, 3.398, 5.328], [3.628, 5.355, 11.433], [1.716, 0.59, 11.573], [9.92, 9.347, 10.108], [4.198, 8.4, 10.261], [0.74, 5.939, 11.154], [2.064, 4.099, 7.665], [3.612, 9.662, 9.417], [9.598, 4.742, 17.263], [1.741, 9.798, 5.692], [8.843, 4.276, 10.836], [8.673, 8.107, 7.134], [3.147, 9.31, 7.89], [0.051, 7.316, 11.562], [5.982, 8.858, 12.332], [7.336, 9.703, 12.786], [3.262, 2.797, 5.626], [2.335, 5.307, 8.736], [6.87, 7.864, 10.272], [7.528, 0.574, 11.842], [6.9, 2.001, 11.437], [8.792, 8.96, 12.469], [0.245, 10.005, 6.226], [3.878, 2.708, 26.782], [2.696, 5.776, 19.879], [0.667, 0.744, 20.749], [1.436, 2.707, 26.842], [0.959, 0.928, 22.643], [2.586, 4.456, 26.417], [9.086, 7.956, 24.828], [2.298, 4.251, 21.354], [10.497, 6.206, 25.318], [9.127, 9.711, 26.778], [4.038, 0.734, 20.519], [0.291, 4.424, 21.164], [5.292, 9.793, 23.099], [10.327, 2.602, 23.208], [0.522, 7.587, 18.712], [9.126, 2.711, 26.781], [6.685, 2.708, 26.835], [2.585, 0.956, 26.416], [6.366, 0.959, 25.017], [7.676, 4.236, 22.04], [7.832, 4.458, 26.409], [2.545, 7.767, 22.988], [1.436, 9.705, 26.841], [10.499, 2.708, 25.312], [9.088, 0.965, 24.824], [9.517, 4.362, 22.636], [4.716, 9.752, 19.061], [1.33, 9.531, 16.131], [2.492, 2.311, 22.337], [6.232, 3.589, 19.165], [2.585, 7.955, 26.418], [0.832, 1.199, 17.839], [2.168, 1.149, 19.564], [5.247, 6.209, 25.308], [6.362, 4.459, 25.018], [7.832, 7.957, 26.41], [9.074, 6.92, 20.633], [5.769, 4.549, 22.393], [3.838, 0.959, 24.83], [1.048, 8.002, 21.559], [6.686, 6.209, 26.834], [3.879, 9.711, 26.788], [2.304, 7.768, 19.895], [3.837, 7.962, 24.831], [9.589, 8.011, 22.555], [7.835, 0.959, 26.408], [1.114, 0.957, 25.026], [0.001, 9.706, 25.311], [6.243, 0.825, 18.441], [4.113, 0.94, 22.58], [5.241, 2.648, 23.152], [5.248, 2.708, 25.309], [8.182, 3.088, 15.492], [10.105, 6.217, 23.239], [9.186, 9.471, 19.691], [1.112, 4.459, 25.031], [1.438, 6.206, 26.849], [3.881, 6.209, 26.785], [3.345, 7.088, 16.305], [6.686, 9.709, 26.836], [0.012, 4.338, 14.648], [2.606, 2.896, 15.698], [9.083, 4.464, 24.825], [3.834, 4.462, 24.828], [9.127, 6.208, 26.789], [5.405, 6.331, 23.227], [1.114, 7.953, 25.029], [5.86, 8.031, 21.927], [5.247, 9.709, 25.312], [4.7, 5.582, 19.412], [2.517, 10.145, 22.902], [6.363, 7.959, 25.019], [4.874, 6.4, 11.652], [4.952, 7.428, 16.647], [3.614, 1.296, 17.81], [9.522, 1.352, 12.957], [10.3, 9.771, 23.215], [7.334, 10.043, 14.315], [8.273, 7.543, 17.933], [7.734, 8.49, 22.383], [5.97, 6.238, 20.771], [4.192, 7.593, 18.905], [9.125, 4.518, 15.629], [5.704, 6.1, 17.533], [1.453, 3.241, 13.283], [5.314, 2.552, 15.994], [2.441, 5.861, 22.716], [5.252, 9.141, 17.111], [9.351, 7.87, 19.199], [9.209, 10.144, 16.694], [7.014, 2.073, 19.414], [8.263, 5.903, 15.116], [2.632, 9.597, 19.101], [2.126, 3.076, 19.661], [3.928, 4.175, 17.791], [3.028, 1.252, 12.463], [8.628, 2.239, 18.921], [6.973, 1.589, 21.045], [0.19, 1.285, 15.022], [7.066, 0.969, 15.919], [3.856, 2.743, 16.828], [0.036, 3.682, 18.998], [0.272, 0.302, 16.423], [4.382, 4.209, 21.002], [8.052, 8.233, 15.476], [5.757, 7.374, 15.168], [7.65, 0.363, 23.019], [3.72, 8.049, 21.458]]}, "structure_after_r2SCAN": {"cell_angstrom": [10.5, 10.5, 32.0], "elements": "O O O O O Si Si O O O O O O O Si O O Si O O O Si Si Si Si O O Si O O O Si O Si O O O O O O O Si O O O Si O Si O O Si Si O O Si O Si O O Si Si O O O Si O Si O O Si O Si O O O O Hf Hf O Hf Hf O O O O O O O O Hf O O Hf Hf O Hf O Hf Hf O O O Hf O Hf Hf O Hf O Hf O O O O Hf O Hf Hf O Hf O Hf O Hf O O O O O O O O O O O O O O O Hf Hf Hf O O O Tc O Na O O O O O O Tc O Na O O O Tc O Tc O O O O O O O O Na Tc Na Tc O Na O Na O", "tags": "000100001100000111100001011101001111100100100110101111101101001110011110211212212211111222212122211111211222112122121222111211122212112221212112111111111111111111111111111111111111", "positions_angstrom": [[8.595, 2.858, 5.151], [7.49, 2.323, 7.462], [4.572, 2.184, 7.746], [5.572, 9.255, 20.011], [8.938, 7.068, 8.403], [7.246, 3.088, 6.053], [4.482, 1.883, 6.157], [7.182, 4.684, 6.335], [8.019, 3.187, 11.719], [4.914, 0.131, 9.307], [0.291, 10.341, 7.816], [3.583, 8.041, 5.7], [9.866, 8.601, 6.11], [5.073, 6.066, 6.264], [10.054, 2.414, 5.754], [10.252, 4.704, 11.524], [2.162, 5.909, 11.924], [4.978, 1.735, 9.227], [3.891, 2.347, 10.25], [5.875, 2.416, 5.473], [7.478, 7.368, 6.301], [3.532, 6.531, 6.304], [8.811, 2.454, 8.384], [5.466, 7.884, 11.12], [6.568, 6.095, 6.838], [8.931, 3.739, 9.325], [2.411, 10.365, 10.247], [4.015, 2.403, 11.861], [2.935, 6.519, 7.824], [3.477, 5.001, 9.853], [10.207, 0.818, 5.416], [3.209, 9.513, 6.287], [3.708, 3.959, 12.279], [10.158, 8.9, 11.635], [0.857, 9.82, 12.262], [0.688, 1.796, 11.436], [8.978, 1.137, 9.29], [2.65, 5.409, 5.49], [6.499, 6.269, 8.459], [6.414, 2.207, 9.856], [4.184, 0.282, 5.912], [2.167, 3.931, 6.031], [1.025, 5.812, 9.545], [8.343, 9.506, 7.929], [10.048, 2.59, 7.364], [7.677, 6.74, 9.448], [5.553, 2.17, 12.332], [9.527, 10.202, 8.826], [8.058, 5.696, 10.614], [0.786, 3.398, 5.328], [3.624, 5.371, 11.429], [1.698, 0.601, 11.549], [9.911, 9.343, 10.105], [4.19, 8.391, 10.238], [0.736, 5.964, 11.142], [2.064, 4.099, 7.665], [3.609, 9.664, 9.413], [9.282, 4.964, 16.893], [1.741, 9.798, 5.692], [8.836, 4.297, 10.822], [8.673, 8.107, 7.134], [3.147, 9.31, 7.89], [0.048, 7.336, 11.576], [5.958, 8.906, 12.29], [7.306, 9.765, 12.726], [3.262, 2.797, 5.626], [2.335, 5.307, 8.736], [6.861, 7.875, 10.26], [7.514, 0.596, 11.744], [6.88, 2.035, 11.407], [8.759, 8.982, 12.455], [0.245, 10.005, 6.226], [3.352, 2.891, 26.504], [2.168, 6.08, 19.574], [0.175, 0.911, 20.424], [0.91, 2.891, 26.564], [0.416, 1.09, 22.319], [2.059, 4.64, 26.139], [8.56, 8.14, 24.55], [1.775, 4.534, 20.955], [9.971, 6.389, 25.04], [8.6, 9.895, 26.5], [3.768, 0.954, 20.297], [-0.252, 4.615, 20.843], [4.799, 9.975, 22.83], [9.87, 2.791, 22.922], [0.093, 8.046, 18.392], [8.6, 2.894, 26.502], [6.158, 2.892, 26.557], [2.058, 1.14, 26.138], [5.839, 1.142, 24.739], [7.173, 4.446, 21.774], [7.305, 4.642, 26.131], [2.046, 7.948, 22.721], [0.91, 9.888, 26.563], [9.973, 2.892, 25.034], [8.562, 1.148, 24.546], [9.015, 4.533, 22.356], [4.324, 9.972, 18.782], [1.762, 9.947, 15.944], [1.991, 2.4, 21.744], [5.901, 3.629, 19.061], [2.059, 8.139, 26.14], [0.617, 1.374, 17.617], [1.843, 1.476, 19.529], [4.721, 6.392, 25.03], [5.835, 4.642, 24.74], [7.306, 8.141, 26.132], [8.618, 7.4, 20.23], [5.253, 4.743, 22.087], [3.312, 1.142, 24.552], [0.561, 8.224, 21.292], [6.159, 6.393, 26.556], [3.352, 9.894, 26.51], [1.832, 8.094, 19.626], [3.31, 8.146, 24.553], [9.101, 8.197, 22.257], [7.308, 1.142, 26.13], [0.587, 1.141, 24.748], [-0.526, 9.89, 25.033], [5.939, 0.937, 18.228], [3.64, 1.112, 22.324], [4.716, 2.842, 22.851], [4.721, 2.892, 25.031], [8.057, 3.143, 15.125], [9.576, 6.395, 22.937], [8.576, 9.901, 19.119], [0.585, 4.643, 24.753], [0.912, 6.39, 26.57], [3.355, 6.392, 26.506], [3.285, 7.271, 15.824], [6.16, 9.893, 26.558], [-0.048, 4.395, 14.44], [2.527, 3.046, 15.437], [8.556, 4.648, 24.547], [3.308, 4.646, 24.55], [8.6, 6.391, 26.511], [4.887, 6.509, 22.95], [0.587, 8.136, 24.751], [5.383, 8.216, 21.681], [4.721, 9.893, 25.034], [4.204, 5.914, 19.146], [2.006, 10.351, 22.604], [5.837, 8.143, 24.741], [4.868, 6.416, 11.655], [4.825, 7.649, 16.361], [3.364, 1.59, 17.697], [9.475, 1.426, 12.87], [9.771, 9.963, 22.925], [7.299, 10.162, 14.238], [7.91, 7.766, 17.49], [7.251, 8.693, 22.111], [5.502, 6.454, 20.514], [3.688, 7.868, 18.59], [8.963, 4.599, 15.252], [5.434, 6.377, 17.423], [1.421, 3.25, 13.2], [5.192, 2.757, 15.972], [1.917, 6.05, 22.411], [4.987, 9.36, 16.853], [8.888, 8.294, 18.762], [9.503, 9.907, 16.355], [6.771, 2.165, 19.166], [8.145, 5.923, 14.554], [2.249, 9.938, 18.929], [1.659, 3.381, 19.249], [3.649, 4.451, 17.575], [2.997, 1.274, 12.446], [8.297, 2.412, 18.467], [6.919, 1.681, 20.787], [0.168, 1.412, 14.815], [6.886, 1.11, 15.779], [3.674, 2.977, 16.676], [-0.44, 3.878, 18.669], [0.394, 0.401, 16.185], [3.867, 4.473, 20.676], [8.16, 8.239, 15.137], [5.828, 7.554, 15.017], [7.158, 0.514, 22.769], [3.233, 8.237, 21.207]]}, "run_times": ["melt and quench of 2 cells with the learned potential PET-MAD, 64 runs (180 atoms): 3,535 to 6,091 s each on 4 vCPUs (AMD EPYC).", "r²SCAN relaxation, 128 runs (180 atoms): 208 to 1,401 s each on 16 vCPUs (AMD EPYC, Intel Xeon).", "HSE06 single point (180 atoms): 2,008 s on 16 vCPUs (AMD EPYC)."]}